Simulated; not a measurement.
{"formula": "WN", "space_group": "Pnma", "property": "band gap", "method": {"name": "HSE06, without phonons or spin–orbit coupling, but for the values that name the coupling", "program": "dft", "known_error": "In our tests HSE06 closed several narrow gaps, of up to 0.3 eV, and an optical one of 0.75 eV. A zero can also be false where the real crystal has a lower symmetry."}, "notes": ["The calculation keeps the crystal's symmetry, so it could miss a gap that needs orbitals or charges to order, or atoms to pair."], "values": {"band_gap_eV": 0.0, "band_gap_with_spin_orbit_eV": 0.0}, "structure": {"cell": {"a": 5.71, "b": 2.851, "c": 4.993}, "sites": [["W", "4c", -0.0026, 0.25, 0.2249], ["N", "4c", 0.2693, 0.25, 0.9176]], "relaxed_in": "r²SCAN", "starting_structure": "a calculated one from the Open Quantum Materials Database"}, "ground_state": {"method": "r²SCAN", "program": "dft", "energy_above_hull_meV_per_atom": 215, "band_gap_eV": 0.0, "band_gap_with_spin_orbit_eV": 0.0, "magnetic_order": "none"}, "notes_on_the_results": {"notes": ["When HSE06 is made self-consistent with spin–orbit coupling, there is still no gap.", "The remaining notes are on the crystal's structure and ground state.", "The crystal lies 215 meV per atom above another structure of this formula, one from OQMD in space group Pm-3m."]}, "run_times": {"this_property": ["HSE06 single point with band energies (8 atoms, 250 k-points, bands at 11 k-points): 12 s on 16 vCPUs (AMD EPYC).", "HSE06 single point (8 atoms, 250 k-points): 7 s on 16 vCPUs (AMD EPYC).", "r²SCAN+SOC single point with band energies (8 atoms, 320 k-points, with a search for the band edges over many further k-points): 8 s on 16 vCPUs (AMD EPYC).", "HSE06+SOC single point with band energies (8 atoms, 250 k-points, bands at 4 k-points): 89 s on 16 vCPUs (AMD EPYC).", "Together these used 31 vCPU-minutes."]}}